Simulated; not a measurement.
{"formula": "Cs2ZrAg2Po4", "space_group": "C222", "property": "spin–orbit splittings at the band edges", "method": {"name": "r²SCAN with spin–orbit coupling", "program": "dft", "known_error": "In our tests on 11 semiconductors with no atom heavier than tellurium, r²SCAN's split-off energies were typically 5% under the measured ones (in Carrier and Wei, arXiv:cond-mat/0403409), while its gaps are usually too narrow, and its spin splittings have had only one test against measurement (Sakano et al., arXiv:1205.3005)."}, "notes": ["The bands, and so the gap, were made self-consistent with spin–orbit coupling, with no atom moved.", "Coordinates of k are in the reciprocal axes of the conventional cell.", "The remaining notes are on the crystal's structure and ground state.", "Nearly all the compounds of Po from which the hull is built are copies of like elements' compounds, so a missing competing phase is likelier than usual.", "Without spin–orbit coupling, the gap in r²SCAN+rVV10 of a compound of Pb, Bi or Po can be far wider than the real one, as it is in PbTe and Bi₂Te₃.", "With spin–orbit coupling a gap in r²SCAN+rVV10 is usually too narrow, so it needn't be nearer the real one than the gap without."], "values": {"r²SCAN_gap_without_the_coupling_eV": 1.38, "r²SCAN_gap_with_the_coupling_eV": 1.22, "valence_top_at": "near k = (0.06, 0, 0.5)", "conduction_bottom_at": "near k = (0.02, 1, 0)", "valence_spin_splitting_meV": 46, "valence_spin_splitting_coefficient_α_eV_Å": 0.44, "conduction_spin_splitting_meV": 13, "conduction_spin_splitting_coefficient_α_eV_Å": 0.34}, "structure": {"cell": {"a": 6.678, "b": 15.437, "c": 6.672}, "sites": [["Cs", "4k", 0.25, 0.25, 0.742], ["Zr", "2a", 0, 0, 0], ["Ag", "2b", 0, 0.5, 0], ["Ag", "2d", 0, 0, 0.5], ["Po", "8l", 0.2449, 0.1082, 0.2437]], "relaxed_in": "r²SCAN+rVV10", "starting_structure": "a calculated one, made by putting other elements into a structure from the Materials Project or the Crystallography Open Database, with its cell estimated from like compounds, by learned potentials and a fit to DFT's volumes"}, "ground_state": {"method": "r²SCAN+rVV10", "program": "dft", "energy_above_hull_meV_per_atom": 0, "magnetic_order": "none"}, "notes_on_the_results": {"notes": ["Without the coupling, neither edge is a threefold level that lies clear of the other bands, so no split-off energy is given.", "Spins at the valence edge: the band's two branches lie 46 meV apart. The edge lies 0.059 Å⁻¹ from the zone-boundary point k = (0, 0, 0.5), where time reversal makes them meet, and 13 meV higher than the band there. Near that point they part by 2αk, with a linear coefficient α of 0.44 eV Å along [0 1 0], 0.40 along [1 0 0], and 0.22 at right angles to both. The spins point towards the point or away from it, in a radial pattern. Their component along any one axis makes up at most 44% of their squared length, with each direction of k weighted by its splitting squared. Rashba's pattern makes up 0% of the spins' squared length, with the same weights.", "Spins at the conduction edge: the band's two branches lie 13 meV apart. The edge lies 0.020 Å⁻¹ from the zone-boundary point k = (0, 1, 0), where time reversal makes them meet, and 3.4 meV lower than the band there. Near that point they part by 2αk, with a linear coefficient α of 0.34 eV Å along [1 0 0], 0.12 along [0 0 1], and next to nothing at right angles to both. The spins point towards the point or away from it, in a radial pattern, one way where k lies along [0 0 1] and the other way where it lies across that. Their component along any one axis makes up at most 88% of their squared length, with each direction of k weighted by its splitting squared. Rashba's pattern makes up 0% of the spins' squared length, with the same weights."]}, "run_times": {"this_property": ["r²SCAN single point, 2 runs (9 atoms): 29 s (36 k-points) and 76 s (120 k-points) on 4 vCPUs (Intel Xeon).", "r²SCAN single point with band energies, 2 runs (9 atoms, 36 k-points): 24 s (bands at 22 k-points) and 38 s (bands at 52 k-points) on 4 vCPUs (AMD EPYC).", "r²SCAN+SOC single point with band energies (9 atoms, 36 k-points, with a search for the band edges over many further k-points): 4.9 min on 16 vCPUs (AMD EPYC).", "Together these used 89 vCPU-minutes."]}}